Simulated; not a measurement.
{"formula": "SrMnSeO6", "space_group": "P312", "property": "relaxed structure and formation energy", "method": {"name": "r²SCAN+U (U = 1.7 eV on Mn)", "program": "dft", "known_error": "On oxides and halides with a U in our tests, it missed measured formation enthalpies by 0.03 eV per atom and volumes by 1% on average. Its competing phases and elements may have used any of our builds. Put on one zero, their energies agreed within 0.13 meV per atom in nine of ten, but about one magnetic run in fifty ended in another state."}, "notes": ["A learned potential took the relaxation's first steps, and DFT finished it. No distortion of lower symmetry was looked for, except any that an order of spins or orbitals brings, so the crystal may be unstable against one.", "The hull is built from a list of measured and predicted phases of these elements, in the same method. Most of those were relaxed by a learned potential and then loosely by DFT, which in a few left the potential's cell as it was.", "The energies of the metals with a U, and of O₂, F₂ and Cl₂, each have a shift that is fitted to measured formation enthalpies.", "The formation energy is relative to fcc Sr (ferromagnetic in r²SCAN, unlike the real metal; the moments lower that metal by about 8 meV per Sr atom), Mn's fitted energy, trigonal Se and O₂'s fitted energy.", "Our list of phases has no other structure of this formula, so none was compared.", "Its gap is called direct or indirect in the zone of the magnetic cell, which is twice as large as the crystal's primitive cell and folds its bands.", "In our tests on oxides, the gap in r²SCAN with a U missed measured ones by 0.5 eV on average, and was about as often too wide as too narrow.", "r²SCAN+U can choose the wrong magnetic order, or give one to a crystal that really has none."], "structure": {"cell": {"a": 4.91, "c": 5.411}, "sites": [["Sr", "1a", 0, 0, 0], ["Mn", "1d", "1/3", "2/3", 0.5], ["Se", "1f", "2/3", "1/3", 0.5], ["O", "6l", 0.3873, 0.0145, 0.6902]], "relaxed_in": "r²SCAN+U (U = 1.7 eV on Mn)", "before_relaxation": {"source": "a calculated one, made by putting other elements into a structure from the Materials Project or the Crystallography Open Database and relaxing it with the learned potential PET-OMat", "space_group": "P312", "cell": {"a": 4.989, "c": 5.453}, "sites": [["Sr", "1a", 0, 0, 0], ["Mn", "1d", "1/3", "2/3", 0.5], ["Se", "1f", "2/3", "1/3", 0.5], ["O", "6l", 0.3882, 0.0145, 0.6926]]}}, "values": {"formation_energy_eV_per_atom": -1.834, "energy_above_hull_meV_per_atom": 81, "band_gap_eV": 2.91, "gap_is_direct": false, "least_direct_gap_eV": 2.95, "density_g_per_cm3": 4.67, "volume_Å3_per_atom": 12.55, "magnetic_order": "antiferromagnetic", "kind_of_order_is_decided_in_this_method": true, "net_moment_μB_per_formula_unit": 0.0, "dimensions_of_bonding": 3, "is_polar": false, "nearest_neighbours_Å": {"Se–O": 1.8, "Mn–O": 1.9, "Sr–O": 2.51}, "neighbours": {"Sr": "6 O at 2.51 Å [SrO₆ octahedron, angles 80 to 102°]", "Mn": "6 O at 1.90 Å [MnO₆ octahedron, angles 77 to 98°]", "Se": "6 O at 1.80 Å [SeO₆ octahedron, angles 82 to 97°]", "O": "1 Se at 1.80 Å, 1 Mn at 1.90 Å (Se–O–Mn 100°) and 1 Sr at 2.51 Å"}, "shortest_distances_of_other_pairs_Å": {"Sr–Mn": 3.92}, "lowest_mixture_of_other_formulas": [{"formula": "SrSeO4", "space_group": "P2_1/c", "share_of_atoms": 0.667, "formation_energy_eV_per_atom": -1.955, "structure_is_from": "the Materials Project"}, {"formula": "MnO2", "space_group": "P4_2/mnm", "share_of_atoms": 0.333, "formation_energy_eV_per_atom": -1.836, "structure_is_from": "the Materials Project"}], "energy_above_that_mixture_meV_per_atom": 81}, "notes_on_the_results": {"notes": ["Through its 6 O, Sr shares corners with 6 Mn and 6 Se. Through its 6 O, Mn shares edges with 3 Se, and corners with 6 Sr. Through its 6 O, Se shares edges with 3 Mn, and corners with 6 Sr.", "Occupations of the d shells' natural orbitals, out of 1 for each spin, with U = 1.7 eV on Mn: Mn, majority 0.99 × 3, 0.48 × 2 and minority 0.33 × 2, 0.14 × 2, 0.10."]}, "run_times": {"relaxation_and_ground_state": ["The learned potential PET-OMat, first guess at the structure, which DFT may not use (9 atoms): 9 s on 4 vCPUs (AMD EPYC).", "r²SCAN+U single point, 7 runs (spin-polarised): from 7 s (9 atoms, 96 k-points) to 39 s (9 atoms, 448 k-points) on 4 vCPUs, summing to 2.1 min.", "r²SCAN+U single point, 2 runs (spin-polarised): 23 s (36 atoms, 48 k-points, light settings) and 33 s (18 atoms, 224 k-points) on 16 vCPUs (AMD EPYC).", "r²SCAN+U relaxation (9 atoms, 96 k-points, spin-polarised, 7 steps): 12 s on 4 vCPUs (AMD EPYC 9R45).", "r²SCAN+U single point (9 atoms, 96 k-points, light settings): 8 s on 4 vCPUs (AMD EPYC).", "r²SCAN+U single point with band energies, 2 runs (18 atoms, 224 k-points, spin-polarised): 44 s (bands at 20 k-points) and 49 s (bands at 93 k-points) on 16 vCPUs (AMD EPYC).", "Together these used 50 vCPU-minutes."]}}